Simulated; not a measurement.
{"formula": "Hf6ZnAl", "space_group": "P4/mmm", "property": "orbital make-up of the electronic states", "method": {"name": "r²SCAN, with Löwdin's projections of the states", "program": "our DFT code", "known_error": "In our tests on 61 crystals, our DFT code and VASP agreed within 0.05 eV on a centre and 1 point on a share nine times in ten, but another choice of orbitals often changes a share by 10 to 60% of itself, and typically moves a centre by 0.1 eV, or by 0.3 for an early metal's d and 0.7 for a metal's p."}, "notes": ["Our DFT code projects the states on free atoms' orbitals, made orthogonal by Löwdin's method, and our own script averages over energy, so counts and shares are approximate.", "A shell's centre is the mean energy of the middle 80% of its filled states, over all its element's atoms, and its marks are the means around their 10% and 90% points. Its count includes its share of the bonds, so a formally empty shell has one too.", "In our tests against measurement (in arXiv:1505.05245 and arXiv:2007.11150), r²SCAN put the d states of Zn and Cd 1.6 to 3.2 eV too high.", "Energies are from the Fermi level, and states are counted down to −17 eV. A shell may have gaps between its marks, so its centre is a mean and needn't be a level. Weight in a distant band can pull a mark far out, and the centre too.", "Densities of states are of both spins, and are converged to about 5%, except beside narrow peaks and in dips. Those at the Fermi level are averaged over about 0.1 eV, so beside a steep edge they take in its tail.", "The rest of the states lies in shells that aren't named, such as most elements' outer s, or in no orbital, as between the atoms. Most metals' empty p shells aren't projected on, so their neighbours' counts and shares take in part of that weight.", "These states are calculated without spin–orbit coupling, which would split Hf 5d."], "structure": {"cell": {"a": 6.082, "c": 4.308}, "sites": [["Hf", "2e", 0, 0.5, 0.5], ["Hf", "4j", 0.2506, 0.2506, 0], ["Zn", "1b", 0, 0, 0.5], ["Al", "1d", 0.5, 0.5, 0.5]], "relaxed_in": "r²SCAN", "starting_structure": "a calculated one from the Alexandria database"}, "values": {"filled_shells": {"Hf 5d": {"electrons_per_atom": 3.2, "centre_eV": -1.66, "lower_mark_eV": -4.2, "upper_mark_eV": -0.4}, "Zn 3d": {"electrons_per_atom": 9.9, "centre_eV": -6.99, "lower_mark_eV": -7.0, "upper_mark_eV": -6.9}, "Al 3p": {"electrons_per_atom": 2.5, "centre_eV": -2.55, "lower_mark_eV": -4.9, "upper_mark_eV": -0.8}}, "states_at_the_fermi_level_per_eV_per_atom": 0.86, "mean_states_per_eV_per_atom_in_ranges_from_the_fermi_level": {"−1.5 to 0 eV": 0.91, "−0.3 to 0 eV": 0.65, "0 to 0.3 eV": 0.69, "0 to 1.5 eV": 0.89}, "shares_at_the_fermi_level_percent": {"Hf 5d": 84, "Al 3p": 3, "the rest": 13}, "states_at_the_fermi_level_per_eV_per_atom_of_its_element": {"Hf 5d": 0.97, "Zn 3d": 0.016, "Al 3p": 0.19}}, "ground_state": {"method": "r²SCAN", "program": "our DFT code", "energy_above_hull_meV_per_atom": 44, "magnetic_order": "none"}, "notes_on_the_results": {"notes": ["Within 1.5 eV of the Fermi level the density of states, per eV and atom and averaged over about 0.1 eV, is highest (1.42) at +0.90 eV. It stays above half of that from +0.53 to +1.33 eV. Within 1.5 eV of the Fermi level it is lowest (0.33) at the upper end of that range."]}, "run_times": {"this_property": ["Our DFT code, r²SCAN single point with density of states (8 atoms, 288 k-points, 1,815-point k-mesh for the density of states): 22 s on 16 vCPUs (AMD EPYC)."]}}